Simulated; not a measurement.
{"material": "amorphous SiO₂/largely crystalline HfO₂ with an oxide layer of 75% In and 25% La", "family": "dipole layers between amorphous silica and largely crystalline hafnia", "design": {"dopant": "La", "codopant": "In", "share": 75}, "added_cations_1e14_per_cm2": {"In": 5.44, "La": 1.81}, "method": "Learned potentials made this structure. NEP89 quenched the two films, and PET-MAD relaxed them, and then, with every mass set to 25 u, melted the middle of the stack at 5000 K, held it at 3200 K for 4.5 ps, cooled it to 1400 K in 9 ps and then to 100 K, and relaxed it. r²SCAN at 500 eV (PAW, Γ point, dipole correction) then relaxed it for up to 12 steps, towards 0.12 eV/Å. Atoms tagged 0 stayed where the potentials put them, and those tagged 2 moved as one body. The undoped stacks' and crystalline oxides' values were calculated beforehand in the DFT code, with the same PAW files. A threshold shift is the vacuum step of a blank, which is the same stack with a layer of HfO₂, less this stack's.", "check_against_measurements": "This method missed its check: for six elements, differences between mean shifts were 0.32 V off, where 0.25 was allowed and predicting no change gives 0.44. That supports a large change's direction, and not its size. The other quantities are unchecked. No measured shift was compared for In.", "limits": "There is no silicon channel, gate metal or fixed charge, and the layer was put at the interface by hand. The potentials have no explicit long-range electrostatics. PET-MAD's energies favour large dipoles more than r²SCAN's do, so it probably exaggerates differences between layers. The slab's free faces can set its gap. The melt's height is fixed by an assumed volume for each oxide, which the added thickness mostly repeats.", "note": "This is one small glass. Its step scatters from glass to glass by 0.6 to 1.2 V, depending on the layer, so only the mean of many is a prediction. A state's shares are as the DFT code divides it among the atoms, and another division would give other shares.", "zero_of_the_shifts": "The blank only adds HfO₂ to HfO₂, which should shift nothing, yet its vacuum step lies 0.26 ± 0.05 V from that of the stack with no layer, for an unknown cause. So the zero of these shifts is unsure by about that much, and those from the blank were mostly more negative than the measured ones. This layer's mean shift is negative from the blank and positive from the stack with no layer, so the calculation doesn't show which way it moves a threshold.", "threshold_shift_of_all_cells_V": {"mean": -0.252, "standard_error": 0.069, "cells": 127, "mean_from_the_stack_with_no_layer": 0.016}, "r2SCAN": {"vacuum_step_hafnia_less_silica_eV": -0.885, "slab_gap_eV": 3.062, "highest_filled_state_shares": {"O": 0.95, "Si": 0.0, "Hf": 0.05, "La": 0.0, "In": 0.0}, "lowest_empty_state_shares": {"O": 0.59, "Si": 0.04, "Hf": 0.04, "La": 0.01, "In": 0.32}, "threshold_shift_V": -0.091, "largest_force_left_eV_per_angstrom": 0.109, "dopants": {"In": {"effective_coordination_number": 4.86, "oxygen_bond_angstrom": 2.113, "share_of_its_oxygens_on_Si": 0.52, "share_of_its_oxygens_on_Hf": 0.62}, "La": {"effective_coordination_number": 4.82, "oxygen_bond_angstrom": 2.459, "share_of_its_oxygens_on_Si": 0.36, "share_of_its_oxygens_on_Hf": 0.64}}, "Si_O_Si_bridges": 42, "oxygens_on_one_Si": 13, "O_O_bonds": 0}, "structure_from_the_learned_potentials": {"cell_angstrom": [10.5, 10.5, 29.0], "elements": "O O O O O O Si O Si Si Si O O O O O Si Si Si O O O O O O Si Si Si O O O Si O O O O Si O O O O Si O O O O Si Si O O Si Si O O Si O O O O O Si Si Si Si O O O Si O O O Si O O Hf O O Hf O Hf O O O Hf O Hf O O O O Hf O Hf Hf Hf Hf O O O O O O Hf O O O Hf O Hf O O O O Hf O O Hf Hf O O O Hf O O Hf O Hf O O O Hf Hf O O O Hf Hf O O O O Hf O O La In O In In O O O O O In La O O O O O O In In", "tags": "10111001101101000101001001100010000101111001000010001111001111100101010121112212222122111221211121121122211112112222121221122112211122122111222111111111111111111111", "positions_angstrom": [[7.733, 2.302, 10.136], [5.072, 6.774, 6.525], [5.917, 5.798, 10.091], [8.294, 5.951, 11.354], [0.446, 10.0, 10.031], [7.881, 7.636, 6.188], [1.552, 8.604, 6.53], [5.299, 9.323, 10.03], [4.34, 5.46, 9.801], [4.148, 9.952, 6.363], [6.802, 8.942, 9.588], [1.792, 6.651, 12.568], [2.979, 3.093, 6.432], [5.282, 4.85, 15.971], [3.766, 5.393, 8.255], [9.77, 1.144, 8.62], [4.413, 2.364, 6.664], [4.856, 10.404, 11.154], [8.202, 1.289, 9.023], [3.964, 4.057, 10.552], [1.189, 4.68, 8.014], [5.832, 3.13, 6.356], [0.055, 1.491, 16.583], [2.469, 7.542, 7.395], [9.342, 5.638, 5.467], [2.148, 7.16, 11.056], [2.096, 1.659, 13.283], [9.357, 4.074, 5.913], [6.7, 7.83, 8.379], [0.802, 9.751, 7.394], [1.029, 6.658, 9.965], [0.252, 5.694, 8.875], [4.373, 0.968, 5.815], [9.897, 6.681, 7.875], [2.63, 5.498, 5.932], [7.302, 8.101, 10.882], [3.447, 0.871, 8.817], [6.032, 0.961, 11.298], [10.228, 9.012, 12.372], [5.904, 3.283, 12.187], [10.317, 4.97, 12.504], [7.42, 2.819, 6.636], [1.883, 1.278, 8.634], [2.98, 4.453, 17.612], [0.444, 3.66, 5.826], [4.423, 2.023, 8.252], [1.805, 4.212, 6.557], [0.62, 0.262, 8.633], [3.598, 0.615, 10.404], [3.784, 10.035, 7.955], [9.432, 7.019, 6.334], [6.34, 7.835, 6.802], [3.585, 6.672, 10.565], [9.894, 4.658, 9.841], [6.809, 6.582, 11.233], [0.314, 6.08, 14.907], [8.34, 2.939, 5.227], [7.462, 1.465, 7.569], [6.092, 6.638, 12.646], [3.38, 2.24, 12.476], [4.31, 3.506, 12.05], [9.238, 4.645, 11.324], [3.915, 5.361, 16.719], [3.541, 6.37, 6.98], [8.438, 3.956, 7.312], [7.751, 10.22, 9.368], [2.795, 9.296, 5.658], [7.097, 2.183, 11.691], [5.598, 9.187, 6.238], [1.305, 0.607, 12.34], [0.24, 7.899, 5.791], [0.896, 9.739, 11.544], [7.85, 3.013, 21.754], [8.632, 2.979, 17.929], [10.392, 8.316, 18.373], [7.322, 7.983, 16.313], [7.849, 10.014, 21.755], [4.011, 1.26, 22.252], [9.134, 1.195, 20.12], [1.346, 6.509, 23.347], [7.893, 1.262, 23.712], [10.378, 6.511, 21.953], [10.377, 3.01, 21.955], [8.586, 1.05, 17.035], [2.64, 4.759, 23.723], [1.346, 3.009, 23.347], [3.751, 8.273, 20.147], [1.098, 2.867, 13.758], [3.148, 1.46, 17.469], [7.893, 4.761, 23.71], [6.6, 3.008, 23.341], [9.196, 8.278, 20.108], [9.263, 4.76, 22.239], [9.811, 3.011, 19.569], [3.112, 10.025, 19.523], [8.839, 6.746, 15.902], [0.2, 1.259, 23.767], [9.191, 4.837, 20.128], [4.52, 9.798, 18.095], [5.454, 1.258, 23.773], [8.646, 0.426, 15.182], [8.51, 7.524, 14.068], [1.346, 10.008, 23.347], [0.199, 4.76, 23.769], [2.6, 6.513, 21.766], [3.836, 1.291, 20.079], [7.903, 6.468, 19.569], [10.302, 8.249, 16.378], [1.699, 0.464, 16.597], [10.376, 10.009, 21.956], [8.425, 3.441, 12.037], [9.128, 9.914, 18.1], [5.124, 10.009, 21.96], [6.6, 6.508, 23.341], [2.64, 1.262, 23.724], [5.453, 8.258, 23.772], [5.56, 8.329, 17.068], [9.263, 1.26, 22.24], [4.88, 7.819, 15.113], [2.598, 3.014, 21.764], [7.851, 6.513, 21.754], [3.21, 3.067, 19.137], [6.863, 2.097, 16.213], [2.641, 8.262, 23.721], [4.012, 8.259, 22.25], [5.506, 10.201, 15.75], [5.275, 1.133, 17.281], [5.453, 4.759, 23.772], [7.892, 8.261, 23.709], [1.434, 9.896, 18.411], [7.833, 9.884, 19.658], [6.872, 3.954, 17.164], [0.199, 8.258, 23.769], [5.124, 3.009, 21.96], [5.212, 2.975, 18.088], [6.6, 10.008, 23.342], [9.264, 8.259, 22.239], [6.723, 5.333, 18.573], [6.759, 8.236, 19.053], [1.211, 2.946, 19.18], [5.124, 6.508, 21.958], [4.011, 4.759, 22.251], [2.598, 10.015, 21.765], [2.366, 9.146, 15.79], [9.057, 2.737, 14.23], [1.638, 7.252, 16.117], [4.273, 6.737, 17.564], [1.699, 4.884, 13.734], [10.13, 7.054, 12.938], [7.789, 1.349, 12.947], [9.162, 6.675, 18.018], [6.88, 0.568, 18.352], [3.829, 4.707, 20.126], [8.12, 4.824, 15.733], [5.001, 6.006, 14.156], [7.372, 9.586, 13.934], [2.996, 5.806, 15.39], [2.601, 0.906, 14.642], [4.674, 9.735, 12.622], [2.186, 8.758, 11.312], [1.528, 7.102, 18.281], [3.796, 4.624, 13.144], [3.885, 9.6, 14.465], [3.053, 6.452, 19.49]]}, "structure_after_r2SCAN": {"cell_angstrom": [10.5, 10.5, 29.0], "elements": "O O O O O O Si O Si Si Si O O O O O Si Si Si O O O O O O Si Si Si O O O Si O O O O Si O O O O Si O O O O Si Si O O Si Si O O Si O O O O O Si Si Si Si O O O Si O O O Si O O Hf O O Hf O Hf O O O Hf O Hf O O O O Hf O Hf Hf Hf Hf O O O O O O Hf O O O Hf O Hf O O O O Hf O O Hf Hf O O O Hf O O Hf O Hf O O O Hf Hf O O O Hf Hf O O O O Hf O O La In O In In O O O O O In La O O O O O O In In", "tags": "10111001101101000101001001100010000101111001000010001111001111100101010121112212222122111221211121121122211112112222121221122112211122122111222111111111111111111111", "positions_angstrom": [[7.763, 2.362, 10.085], [5.072, 6.774, 6.525], [5.959, 5.774, 10.041], [8.22, 5.769, 11.456], [0.473, 9.98, 10.025], [7.881, 7.636, 6.188], [1.552, 8.604, 6.53], [5.392, 9.307, 10.095], [4.385, 5.416, 9.779], [4.148, 9.952, 6.363], [6.867, 8.916, 9.596], [1.884, 6.63, 12.563], [2.979, 3.093, 6.432], [5.38, 4.707, 15.863], [3.766, 5.393, 8.255], [9.77, 1.144, 8.62], [4.413, 2.364, 6.664], [4.911, 10.463, 11.128], [8.202, 1.289, 9.023], [4.067, 3.981, 10.493], [1.189, 4.68, 8.014], [5.832, 3.13, 6.356], [0.126, 1.36, 16.448], [2.469, 7.542, 7.395], [9.342, 5.638, 5.467], [2.2, 7.123, 11.039], [2.215, 1.607, 13.242], [9.357, 4.074, 5.913], [6.7, 7.83, 8.379], [0.802, 9.751, 7.394], [1.05, 6.636, 9.97], [0.252, 5.694, 8.875], [4.373, 0.968, 5.815], [9.897, 6.681, 7.875], [2.63, 5.498, 5.932], [7.457, 8.009, 10.803], [3.447, 0.871, 8.817], [5.926, 1.181, 11.086], [10.326, 8.97, 12.371], [6.026, 3.355, 12.212], [10.439, 4.944, 12.384], [7.42, 2.819, 6.636], [1.883, 1.278, 8.634], [3.095, 4.294, 17.524], [0.444, 3.66, 5.826], [4.423, 2.023, 8.252], [1.805, 4.212, 6.557], [0.62, 0.262, 8.633], [3.581, 0.53, 10.384], [3.784, 10.035, 7.955], [9.432, 7.019, 6.334], [6.34, 7.835, 6.802], [3.623, 6.606, 10.555], [9.854, 4.672, 9.799], [6.835, 6.542, 11.203], [0.393, 5.96, 14.851], [8.34, 2.939, 5.227], [7.462, 1.465, 7.569], [6.042, 6.778, 12.562], [3.508, 2.187, 12.443], [4.414, 3.464, 12.004], [9.284, 4.573, 11.315], [4.016, 5.211, 16.63], [3.541, 6.37, 6.98], [8.438, 3.956, 7.312], [7.777, 10.227, 9.402], [2.795, 9.296, 5.658], [7.131, 2.193, 11.642], [5.598, 9.187, 6.238], [1.405, 0.562, 12.309], [0.24, 7.899, 5.791], [0.972, 9.704, 11.519], [7.993, 2.857, 21.636], [8.728, 2.821, 17.837], [10.507, 8.18, 18.25], [7.406, 7.799, 16.217], [7.992, 9.858, 21.637], [4.154, 1.104, 22.134], [9.264, 1.031, 20.001], [1.489, 6.352, 23.229], [8.036, 1.106, 23.594], [10.521, 6.354, 21.835], [10.52, 2.854, 21.837], [8.678, 0.893, 16.949], [2.783, 4.603, 23.605], [1.489, 2.852, 23.229], [3.871, 8.127, 20.032], [1.194, 2.795, 13.699], [3.254, 1.341, 17.384], [8.036, 4.605, 23.592], [6.743, 2.852, 23.223], [9.329, 8.126, 19.992], [9.406, 4.604, 22.121], [9.924, 2.856, 19.466], [3.212, 9.873, 19.425], [8.94, 6.575, 15.815], [0.343, 1.103, 23.65], [9.325, 4.69, 20.013], [4.612, 9.66, 17.993], [5.596, 1.102, 23.655], [8.701, 0.273, 15.084], [8.577, 7.369, 13.977], [1.489, 9.852, 23.23], [0.342, 4.604, 23.651], [2.742, 6.356, 21.648], [3.973, 1.128, 19.966], [8.041, 6.306, 19.461], [10.391, 8.117, 16.269], [1.792, 0.368, 16.511], [10.519, 9.853, 21.838], [8.585, 3.29, 12.029], [9.227, 9.76, 17.986], [5.267, 9.853, 21.842], [6.743, 6.352, 23.223], [2.784, 1.106, 23.606], [5.596, 8.102, 23.654], [5.672, 8.18, 17.021], [9.406, 1.103, 22.122], [4.933, 7.725, 15.064], [2.741, 2.858, 21.646], [7.994, 6.357, 21.636], [3.325, 2.912, 19.053], [6.974, 1.956, 16.122], [2.784, 8.105, 23.603], [4.155, 8.103, 22.132], [5.643, 10.076, 15.676], [5.383, 1.0, 17.2], [5.596, 4.603, 23.654], [8.035, 8.104, 23.591], [1.534, 9.768, 18.301], [7.954, 9.728, 19.553], [6.982, 3.808, 17.076], [0.342, 8.102, 23.651], [5.267, 2.853, 21.842], [5.336, 2.84, 18.0], [6.743, 9.852, 23.224], [9.407, 8.103, 22.121], [6.841, 5.195, 18.472], [6.879, 8.08, 18.946], [1.319, 2.776, 19.076], [5.268, 6.352, 21.84], [4.154, 4.602, 22.133], [2.741, 9.859, 21.647], [2.418, 9.065, 15.667], [9.118, 2.504, 14.191], [1.752, 7.151, 16.01], [4.407, 6.575, 17.487], [1.772, 4.802, 13.665], [10.245, 7.001, 12.905], [7.724, 1.212, 12.832], [9.288, 6.522, 17.904], [6.979, 0.41, 18.268], [3.96, 4.559, 20.017], [8.222, 4.655, 15.626], [5.088, 5.927, 14.084], [7.403, 9.403, 13.856], [3.086, 5.683, 15.328], [2.728, 0.848, 14.591], [4.881, 9.858, 12.631], [2.258, 8.724, 11.269], [1.651, 6.975, 18.177], [3.856, 4.597, 13.05], [3.994, 9.524, 14.418], [3.174, 6.301, 19.383]]}, "run_times": ["melt and quench of 2 cells with the learned potential PET-MAD, 64 runs (164 atoms): 2,007 to 5,425 s each on 4 vCPUs (AMD EPYC, Intel Xeon).", "r²SCAN relaxation, 127 runs (164 atoms): 134 to 1,088 s each on 16 vCPUs (AMD EPYC, Intel Xeon).", "HSE06 single point, 4 runs (164 atoms): 428 to 749 s each on 16 vCPUs (AMD EPYC)."]}